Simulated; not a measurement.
{"formula": "NpAs2", "space_group": "P4/nmm", "property": "orbital make-up of the electronic states", "method": {"name": "r²SCAN, with Löwdin's projections of the states", "program": "our DFT code", "known_error": "In our tests on 61 crystals, our DFT code and VASP agreed within 0.05 eV on a centre and 1 point on a share nine times in ten, but another choice of orbitals often changes a share by 10 to 60% of itself, and typically moves a centre by 0.1 eV, or by 0.3 for an early metal's d and 0.7 for a metal's p."}, "notes": ["Our DFT code projects the states on free atoms' orbitals, made orthogonal by Löwdin's method, and our own script averages over energy, so counts and shares are approximate.", "A shell's centre is the mean energy of the middle 80% of its filled states, over all its element's atoms, and its marks are the means around their 10% and 90% points. Its count includes its share of the bonds, so a formally empty shell has one too.", "Energies are from the Fermi level, and states are counted down to −12 eV, or −17 for Np 6d, As 4s and As 4p. A shell may have gaps between its marks, so its centre is a mean and needn't be a level. Weight in a distant band can pull a mark far out, and the centre too.", "In reality the 5f states of Np are much changed by spin–orbit coupling and by correlation, which are left out, so their figures are only a rough guide.", "Densities of states are of both spins, and are converged to about 5%, except beside narrow peaks and in dips. Those at the Fermi level are averaged over about 0.1 eV, so beside a steep edge they take in its tail.", "The rest of the states lies in shells that aren't named, such as most elements' outer s, or in no orbital, as between the atoms. Most metals' empty p shells aren't projected on, so their neighbours' counts and shares take in part of that weight.", "The d shell of Np is wide enough to take in part of the neighbours' states, so its weight in the filled states and at the Fermi level can be too high.", "The remaining notes are on the crystal's structure and ground state.", "A real form can lie above another if it is made at high pressure or temperature. DFT can also misrank two forms, as r²SCAN puts rutile above anatase, and hcp Co above bcc.", "A partly filled 5f shell has several states in r²SCAN, and a calculation can end in one that is up to 0.1 eV per atom above the lowest, with another gap and another ranking of the magnetic orders. In our tests, r²SCAN's volumes for metals with moments on uranium, plutonium or americium ran from 6% too small to 15% too large.", "The ground state's moments on neptunium are the spins alone, without the orbital moments that spin–orbit coupling brings. The real moments on neptunium, and their order, may be quite different, and in many such metals they vanish.", "DFT can miss strong correlation in the 5f bands of neptunium, so the real states at the Fermi level may be quite different.", "r²SCAN can give a metal moments that are too large, or that the real one lacks, and can choose the wrong order."], "values": {"filled_shells": {"Np 6d": {"electrons_per_atom": 2.6, "centre_eV": null, "lower_mark_eV": null, "upper_mark_eV": -1.0}, "Np 5f": {"electrons_per_atom": 4.0, "centre_eV": -1.02, "lower_mark_eV": -2.0, "upper_mark_eV": -0.4}, "As 4s": {"electrons_per_atom": 1.5, "centre_eV": -10.25, "lower_mark_eV": -12.1, "upper_mark_eV": -7.0}, "As 4p": {"electrons_per_atom": 3.3, "centre_eV": -2.4, "lower_mark_eV": -5.0, "upper_mark_eV": -0.6}}, "states_at_the_fermi_level_per_eV_per_atom": 0.39, "mean_states_per_eV_per_atom_in_ranges_from_the_fermi_level": {"−1.5 to 0 eV": 1.26, "−0.3 to 0 eV": 0.58, "0 to 0.3 eV": 0.43, "0 to 1.5 eV": 1.04}, "shares_at_the_fermi_level_percent": {"Np 5f": 51, "As 4p": 38, "Np 6d": 6, "As 4s": 3, "the rest": 2}, "states_at_the_fermi_level_per_eV_per_atom_of_its_element": {"Np 6d": 0.072, "Np 5f": 0.6, "As 4s": 0.017, "As 4p": 0.23}}, "structure": {"origin_choice": 2, "cell": {"a": 3.997, "c": 8.256}, "sites": [["Np", "2c", 0.25, 0.25, 0.2848], ["As", "2a", 0.75, 0.25, 0], ["As", "2c", 0.25, 0.25, 0.64]], "relaxed_in": "r²SCAN", "starting_structure": "a measured one from the Crystallography Open Database"}, "ground_state": {"method": "r²SCAN", "program": "our DFT code", "energy_above_hull_meV_per_atom": 41, "magnetic_order": "antiferromagnetic"}, "notes_on_the_results": {"notes": ["Part of Np 6d lies far down, among the s bands, which pull its lower mark down to −10.3 eV, and can pull its centre too, which comes out at −3.56 eV, so neither is given as a value.", "Within 1.5 eV of the Fermi level the density of states, per eV and atom and averaged over about 0.1 eV, is highest (2.05) at +0.75 eV. It stays above half of that from +0.58 to +0.97 eV. Within 1.5 eV of the Fermi level it is lowest (0.39) at the Fermi level.", "The remaining notes are on the crystal's structure and ground state.", "The crystal lies 41 meV per atom above another structure of this formula, one built by analogy with a form of NpSb₂, in space group P2_1.", "Spin–orbit coupling takes the ground state's density of states at the Fermi level from 0.39 to 0.54 per eV per atom."]}, "run_times": {"this_property": ["Our DFT code, r²SCAN single point with density of states (12 atoms, 243 k-points, 1,156-point k-mesh for the density of states, spin-polarised): 55 s on 16 vCPUs (AMD EPYC)."]}}